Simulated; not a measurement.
{"formula": "Li4SeO5", "space_group": "C2/c", "property": "Seebeck coefficient against doping and temperature", "of": {"carriers": "electrons"}, "method": {"name": "Boltzmann equation at a constant relaxation time, on HSE06's bands with spin–orbit coupling, as our own script fitted them to its levels and r²SCAN's", "program": "The DFT code and BoltzTraP2 26.3.1", "known_error": "In our only tests with gaps over 1 eV in r²SCAN, on three oxides and TiCoSb, whose gaps reach 2.2 eV, it fell short of all 14 measured coefficients, typically by a third."}, "notes": ["BoltzTraP2 interpolated the bands from 247 k-points that symmetry leaves distinct, and misses further points near the edges by about 3 meV.", "Each mass is that of one parabolic band with as many electrons and the same conductivity or Seebeck coefficient.", "The values without an axis are for grains of all orientations side by side. In so low a symmetry the axes are the conductivity's principal ones, which are found anew at each doping and temperature.", "While one sign of carrier conducts, the coefficient depends on how the relaxation time changes with energy, and not on its length. The second set of values has scattering in proportion to the density of states, which in doped crystals missed measurements by more, nearly always falling short, and sometimes had the wrong sign.", "The highest power factor is sought among the dopings of 10¹⁷ to 10²¹ per cm³ that give the coefficient the carriers' own sign, and leave the Fermi level within 0.5 eV of the gap.", "Doping only moves the Fermi level in the static crystal's bands, which is crude at 10²¹ per cm³. Phonon drag and polarons are left out, and whether the crystal can be so doped or so heated isn't calculated.", "The remaining notes are on the crystal's structure and ground state.", "The gap in r²SCAN is typically 20 to 30% too narrow, by our tests."], "caution": "The crystal's structure or ground state is in some doubt; see the notes after the results.", "structure": {"cell": {"a": 8.692, "b": 5.725, "c": 7.797, "beta": 98.22}, "sites": [["Li", "8f", 0.1063, 0.1717, 0.4432], ["Li", "8f", 0.1984, 0.3354, 0.1464], ["Se", "4e", 0, 0.6714, 0.25], ["O", "4e", 0, 0.3711, 0.25], ["O", "8f", 0.0889, 0.1785, 0.9265], ["O", "8f", 0.178, 0.3288, 0.6596]], "relaxed_in": "r²SCAN", "starting_structure": "a calculated one from the Materials Project"}, "values": {"net_doping_per_cm3": [1e+18, 1e+19, 1e+20, 1e+21], "seebeck_coefficient_microvolt_per_K": {"300 K": [-452, -258, -96, -24], "600 K": [-544, -347, -164, -47], "900 K": [-599, -402, -212, -68]}, "seebeck_coefficient_with_scattering_by_density_of_states_microvolt_per_K": {"300 K": [-401, -211, -62, -6], "600 K": [-490, -295, -117, -12], "900 K": [-542, -345, -158, -21]}, "seebeck_coefficient_by_axis_microvolt_per_K": {"best conducting": {"300 K": [-453, -259, -97, -25], "600 K": [-546, -349, -167, -50], "900 K": [-602, -405, -215, -73]}, "second": {"300 K": [-452, -258, -95, -24], "600 K": [-543, -346, -163, -43], "900 K": [-598, -400, -210, -61]}, "third": {"300 K": [-452, -258, -95, -23], "600 K": [-542, -345, -162, -46], "900 K": [-596, -399, -209, -67]}}, "conductivity_over_relaxation_time_1e18_per_ohm_m_s": {"300 K": [0.038, 0.38, 3.6, 27], "600 K": [0.036, 0.35, 3.4, 26], "900 K": [0.033, 0.33, 3.2, 25]}, "conductivity_over_relaxation_time_by_axis_1e18_per_ohm_m_s": {"best conducting": {"300 K": [0.046, 0.45, 4.3, 34], "600 K": [0.043, 0.43, 4.2, 34], "900 K": [0.041, 0.41, 4.0, 32]}, "second": {"300 K": [0.034, 0.34, 3.2, 24], "600 K": [0.032, 0.32, 3.1, 23], "900 K": [0.03, 0.3, 2.9, 22]}, "third": {"300 K": [0.034, 0.34, 3.2, 22], "600 K": [0.031, 0.31, 3.0, 22], "900 K": [0.029, 0.29, 2.8, 21]}}, "fermi_level_above_the_conduction_band_bottom_eV": {"300 K": [-0.07, -0.01, 0.1, 0.42], "600 K": [-0.2, -0.08, 0.08, 0.41], "900 K": [-0.35, -0.17, 0.04, 0.39]}, "conductivity_mass_in_electron_masses": {"300 K": [0.75, 0.75, 0.79, 1.0], "600 K": [0.79, 0.79, 0.83, 1.1], "900 K": [0.84, 0.85, 0.88, 1.1]}, "seebeck_mass_in_electron_masses": {"300 K": [0.73, 0.73, 0.74, 0.81], "600 K": [0.74, 0.74, 0.75, 0.79], "900 K": [0.76, 0.76, 0.76, 0.77]}, "highest_power_factor_over_relaxation_time_1e10_W_per_m_K2_s": {"300 K": 3.5, "600 K": 9.4, "900 K": 16}, "doping_at_that_power_factor_per_cm3": {"300 K": 5e+19, "600 K": 2e+20, "900 K": 3e+20}, "seebeck_coefficient_at_that_power_factor_microvolt_per_K": {"300 K": -137, "600 K": -136, "900 K": -143}, "gap_of_these_bands_eV": 4.81}, "ground_state": {"method": "r²SCAN", "program": "dft", "energy_above_hull_meV_per_atom": 0, "magnetic_order": "none"}, "notes_on_the_results": {"notes": ["The bands are r²SCAN's, corrected by a fit to HSE06's own levels at 41 k-points. Near the edges the fit misses a point that is left out of it by about 2 meV, on average.", "The bands have a gap of 4.81 eV, against a gap of 3.48 eV in r²SCAN with spin–orbit coupling.", "Within 0.3 eV of their bottom, the conduction bands have minima at Γ (one valley).", "The remaining notes are on the crystal's structure and ground state.", "Learned potentials relaxed some other structures of this formula and put them higher, and DFT didn't calculate them, so one may still be lower."]}, "run_times": {"this_property": ["r²SCAN+SOC single point with band energies, 7 runs (20 atoms, 48 k-points): from 11 s (bands at 11 k-points) to 29 s (bands at 86 k-points) on 16 vCPUs (AMD EPYC), summing to 2.1 min.", "Gaussian-process model of a hybrid's correction to the bands, 3 runs: 2 s each on 4 vCPUs (AMD EPYC), summing to 6 s.", "HSE06+SOC single point with band energies, 2 runs (20 atoms, 24 k-points, light settings): 78 s (bands at 18 k-points) and 81 s (bands at 12 k-points) on 16 vCPUs (AMD EPYC).", "BoltzTraP2, band interpolation and Boltzmann transport (20 atoms, 11 bands, 247 irreducible k-points): 4 s on 4 vCPUs (AMD EPYC).", "BoltzTraP2, band interpolation and search for valleys (20 atoms, 11 bands, 247 irreducible k-points): 2 s on 4 vCPUs (AMD EPYC).", "Together these used 77 vCPU-minutes."]}}